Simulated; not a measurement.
{"property": "formation energy and charge levels of a defect in a 2D semiconductor or insulator", "host": "monolayer HfS₂ (1T)", "formula": "HfS2", "defect": "an interstitial of S inside the layer", "symbol": "S_i", "series": ["Interstitials in monolayer HfS₂, with what is put in changing", "Monolayers with S as an interstitial, with the host changing"], "method": "Plane-wave PAW DFT in our DFT code, on a free-standing monolayer that repeats only in its plane, with no symmetry and no vibrations. r²SCAN+rVV10 made 78 rough relaxations in a cell of 36 sites at one k-point, from different sites, remade bonds, random moves and net spins, and from the lowest neutral shapes among 120 relaxations in the learned potential PET-MAD and in another. r²SCAN+rVV10 relaxed the lowest few at each charge in the main cell of 108 sites at Γ, and HSE06, which has no dispersion here, relaxed the lowest few of those, and each charge's shape at the next. r²SCAN+rVV10 also tried HSE06's lowest. rev-vdW-DF2 relaxed only r²SCAN+rVV10's lowest, or failing that HSE06's. Each of these three functionals has its own lattice, which is held. Forces were brought under 0.025 eV/Å. The charges from −2 to +2 were tried. The screened hybrid is a single point on HSE06's structure. It is r²SCAN with a share of exact exchange that follows the sheet's calculated screening, from 10% at short range to 100% at long range. Spin–orbit coupling is only in the values that name it, which are single points with any moment along the normal. Each listed charge's lowest state in the main cell was tested by our DFT code's search for lower electronic states. A charged cell is corrected to a lone defect by our own form of the dielectric-slab correction (after Komsa and others, Phys. Rev. X 4, 031044), with r²SCAN+rVV10's static polarisabilities and the far atoms' potentials.", "lab_check_and_known_error": "This kind missed its lab check for levels, sites and ionisation energies, and passed it for the type of doping. The levels were measured by tunnelling in Mo and W dichalcogenides on substrates, while these sheets are free, and are themselves uncertain by 0.1 to 0.35 eV. With spin–orbit shifts added, HSE06's one-electron levels missed 21 measured depths by 0.30 eV on average (14% of the gap, against a mark of 10%), mostly by being shallower, and ordered 87% of clearly different pairs rightly. Its charge transition levels missed 12 by 0.29 eV (15%), the screened hybrid's by 0.27 (14%), and both ordered only 55% rightly. HSE06 had the measured type of doping in 24 of 26 cases, and the site, shape or spin in 10 of 14, some of them measured on thicker crystals, and two hosts' ionisation energies missed by 3% on average. Before doubtful measurements were set aside those were 25 of 29, 10 of 15 and, for three hosts, 6%. No formation energy was checked against a measurement. In r²SCAN+rVV10, and mostly in Mo and W dichalcogenides, a cell about twice as large moved formation energies and levels by 0.02 eV on average (under 1% of the mean energy or gap), though a shallow carrier's can move by 0.2. In that functional VASP repeated 49 formation energies to 0.02 eV on average (0.7% of their mean size), and 99 levels to under 0.01 eV (0.3% of the gap). In 59 cases from across this kind, a search with three times the starts found an HSE06 state that was over 0.1 eV lower (4% of a typical gap) at 10 of 195 charges, by up to 0.85 eV, though at none in a Mo or W dichalcogenide.", "definitions": "A defect counts as named while its guests stay near their sites and no other atom leaves its own by most of a bond. Other defects of the same atoms, such as swaps, weren't searched in full. Charge transition levels are thermodynamic, between the lowest shapes and spins found at each charge, and include the weakly screened energy of charging a sheet in vacuum. Of the band gaps, only the screened hybrid's and G₀W₀'s have that energy too, so a level just beyond another method's edge (a negative depth) can be inside a free sheet's gap. The screened hybrid's depths can be a few tenths of an eV too large, as its gap is mostly wider than G₀W₀'s and lacks spin–orbit coupling. A substrate or a dielectric would narrow the gap, and make donors and acceptors shallower. A carrier spreads over the cell if its mean weight on the outer half of the atoms is over 60% of that on all. A charge that is only such a carrier isn't counted, and a method that doesn't hold a charge has no value for its levels. A defect that is positive at mid-gap acts as a donor, and one that is negative as an acceptor, while a neutral one may still be a deep trap. There two charges are given where a level lies within 0.1 eV, and a neutral defect's spread carrier counts as given up. The screening length is 2π times the in-plane polarisability. One-electron levels are Kohn–Sham eigenvalues above that method's valence band, aligned by the far atoms with no charge correction. They're among the ten bands on either side of the last filled one, less those that spread over the cell. Without spin or spin–orbit coupling each holds two electrons. HSE06's solid reservoirs have r²SCAN+rVV10's cells, which are scaled to its own minimum unless they hold layers, chains or molecules. In a limit that is rich in one of the host's elements, the monolayer sets the other's, and no further compound is considered. A method in which the monolayer is unstable against its elements has no such limits. Heights count from the bent sheet, and nearest atoms are in Å from the defect's middle, with z along the normal. Moments are Hirshfeld's. A small v is a vacancy.", "notes": ["In HSE06 and r²SCAN+rVV10 neutral S_i is metastable, since the same atoms are lower as another defect, which is described at the end. No barrier between them was calculated, and no other neutral value is of that form.", "At the charge +2 the atoms ended in HSE06 as another defect than when neutral, or didn't settle, so the levels and the stable charges leave it out.", "At the charge +1 the atoms ended in HSE06 as another defect than when neutral, or didn't settle, so the levels and the stable charges leave it out.", "At the charge -1 the atoms ended in HSE06 as another defect than when neutral, or didn't settle, so the levels and the stable charges leave it out.", "At the charge -2 the atoms ended in HSE06 as another defect than when neutral, or didn't settle, so the levels and the stable charges leave it out."], "host_values": {"lattice_constants_Å": {"HSE06": [3.649], "r²SCAN+rVV10": [3.633], "rev-vdW-DF2": [3.629]}, "bonds_in_HSE06_Å": {"Hf–S": [2.55]}, "band_gap_eV": {"HSE06": 2.18, "screened hybrid": 3.05, "r²SCAN+rVV10": 1.63, "rev-vdW-DF2": 1.22, "r²SCAN+rVV10 with spin–orbit coupling": 1.56, "G₀W₀ from r²SCAN, on HSE06's structure": 3.04}, "valence_band_from_the_vacuum_eV": {"HSE06": -7.06, "screened hybrid": -7.5, "r²SCAN+rVV10": -6.71, "rev-vdW-DF2": -6.52, "r²SCAN+rVV10 with spin–orbit coupling": -6.64}, "static_screening_length_in_r²SCAN+rVV10_Å": 101.8, "carriers_trapped_by_the_perfect_sheet": {"about": "In the same cells and methods, the sheet with no defect was searched for a pair of holes or of electrons that traps itself, from joined atoms and broken bonds, and in HSE06 for a single carrier, from a few distortions. A positive depth means that they are lower trapped than in the band, and a negative one that the state is metastable. No barrier to trapping was calculated, and none of this was checked against a measurement.", "states": [{"carriers": "two holes", "structure_in_HSE06": "Of the host's atoms, these have drawn together: S–S from 3.65 to 2.09 Å. Of the host's atoms, these have drawn apart: Hf–S from 2.55 to 3.66 Å (×2). The sheet bends by 0.2 Å across the cell.", "transition": "(+2/0)", "above_the_valence_band_eV": {"HSE06": -0.27, "screened hybrid": 0.06, "r²SCAN+rVV10": -0.7}}]}, "formation_energy_eV_per_formula_unit": {"HSE06": -5.32, "r²SCAN+rVV10": -5.21, "rev-vdW-DF2": -4.72}}, "formation_energy_when_neutral_eV": {"caution": "Some of these results are doubtful; see the notes after them.", "from α-S": {"HSE06": 3.71, "r²SCAN+rVV10": 3.94, "rev-vdW-DF2": 3.55}, "Hf-rich": {"HSE06": 6.37, "r²SCAN+rVV10": 6.55, "rev-vdW-DF2": 5.91}, "S-rich": {"HSE06": 3.71, "r²SCAN+rVV10": 3.94, "rev-vdW-DF2": 3.55}, "notes_on_the_results": {"caution": ["At the charge 0 the same atoms were 2.8 eV lower as another defect, in HSE06, which isn't counted. The defect bends or strains the whole cell, so its energies depend on the cell's size, and a substrate would change them."]}}, "energy_released_as_the_free_neutral_atom_joins_the_sheet_eV": {"HSE06": -0.88, "r²SCAN+rVV10": -0.87, "rev-vdW-DF2": -0.4}, "charge_with_the_Fermi_level_at_mid_gap": {}, "charges_stable_within_the_gap": {"HSE06": [0], "screened hybrid": [0]}, "charge_transition_levels": [], "agreement_of_the_methods": "HSE06, r²SCAN+rVV10 and rev-vdW-DF2 agree on the sign of the formation energy from the elements, and span 0.39 eV, or 10% of the largest.", "states": [{"charge": 0, "method": "HSE06", "net_spin_μB": 0, "structure": "One S lies 1.27 Å from the sheet's middle plane, in line with a site of S on the sheet's far side along the normal, with 1 S at 2.08 Å and 3 Hf at 2.53 Å. The sheet bends by 0.7 Å across the cell.", "Bader_charges_e": ["S -0.51"], "one_electron_levels_in_the_gap_eV": {"HSE06": [], "r²SCAN+rVV10 with spin–orbit coupling": ["1.48 (×2): empty"]}, "nearest_atoms": ["S 0.00 0.00 -1.88", "S 0.00 0.00 0.20", "Hf 0.00 -2.35 -0.94", "Hf -2.04 1.18 -0.94", "Hf 2.04 1.18 -0.94", "S 2.31 -1.34 -2.11", "S 0.00 2.67 -2.11", "S -2.31 -1.34 -2.11"]}], "the_same_neutral_atoms_as_another_defect": {"lower_by_eV": {"HSE06": 2.81, "r²SCAN+rVV10": 2.97}, "method": "HSE06", "net_spin_μB": 0, "structure": "One S lies 0.60 Å outwards and 1.05 Å sideways from a site of S, with 1 S at 2.07 Å and 2 Hf at 2.59 and 2.62 Å. From it, that site's other neighbours are 1 Hf at 3.87 Å. One S lies 0.60 Å outwards and 1.04 Å sideways from a site of S, with 1 S at 2.07 Å and 2 Hf at 2.59 and 2.61 Å. The sheet bends by 0.3 Å across the cell."}, "run_times": ["r²SCAN+rVV10 single point in our DFT code (36 atoms): 14 s on 4 vCPUs (AMD EPYC).", "r²SCAN+rVV10 rough relaxations of the search, up to eight in turn, in our DFT code, 18 runs (37 atoms): 46 to 1,054 s each on 4 vCPUs (AMD EPYC, Intel Xeon).", "relaxations with a learned potential, and not DFT (37 atoms): 17 s on one shared H100.", "relaxations with the learned potential PET-MAD, and not DFT (37 atoms): 68 s on 16 vCPUs (Intel Xeon).", "r²SCAN+rVV10 single point in our DFT code, 7 runs (108 to 109 atoms): 43 to 93 s each on 16 vCPUs (AMD EPYC).", "r²SCAN+rVV10 relaxation in our DFT code, 12 runs (109 atoms): 93 to 427 s each on 16 vCPUs (AMD EPYC).", "HSE06 single point in our DFT code (108 atoms): 17 s on one H200.", "HSE06 relaxation in our DFT code, 11 runs (109 atoms): 13 to 45 s each on one H200.", "HSE06 relaxation in our DFT code, 7 runs (109 atoms): 12 to 73 s each on one H100.", "r²SCAN+rVV10 search for a lower electronic state in our DFT code, 7 runs (109 atoms): 190 to 541 s each on 16 vCPUs (AMD EPYC).", "HSE06 search for a lower electronic state in our DFT code, 3 runs (109 atoms): 33 to 48 s each on one H100.", "HSE06 search for a lower electronic state in our DFT code, 4 runs (109 atoms): 39 to 72 s each on one H200.", "screened hybrid single point in our DFT code (108 atoms): 38 s on one H200.", "screened hybrid single point with a search for a lower electronic state in our DFT code (109 atoms): 47 s on one H100.", "rev-vdW-DF2 single point in our DFT code (108 atoms): 30 s on 16 vCPUs (AMD EPYC).", "rev-vdW-DF2 relaxation with a search for a lower electronic state in our DFT code, 5 runs (109 atoms): 76 to 228 s each on 16 vCPUs (AMD EPYC).", "r²SCAN+rVV10 spin–orbit single point in our DFT code (108 atoms): 22 s on one H100.", "r²SCAN+rVV10 spin–orbit single point with a search for a lower electronic state in our DFT code, 5 runs (109 atoms): 18 to 35 s each on one H200.", "screened hybrid single point with a search for a lower electronic state in our DFT code, 4 runs (109 atoms): 40 to 165 s each on one H200."]}